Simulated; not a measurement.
{"formula": "RbCuNpS3", "space_group": "Cmcm", "property": "band gap", "method": {"name": "HSE06, without phonons or spin–orbit coupling", "program": "dft", "known_error": "We have no test on such magnets, and in our tests on four magnetic dioxides of actinides HSE06 missed the measured gap by 0.3 eV on average."}, "notes": ["The least direct gap is taken within one spin.", "HSE06's band edges were sought on its k-mesh, at points where the ground state's bands lie at or near their edges, and where its own levels pointed to a narrower gap. So a place that symmetry doesn't fix is usually taken from those bands, and is only rough.", "Spin–orbit coupling, which is left out, splits a partly filled f shell, and may change this gap markedly.", "Coordinates of k are in the reciprocal axes of the conventional cell.", "The remaining notes are on the crystal's structure and ground state.", "A partly filled 5f shell has several states in r²SCAN, and a calculation can end in one that is up to 0.1 eV per atom above the lowest, with another gap and another ranking of the magnetic orders.", "The ground state's moments on neptunium are the spins alone, without the orbital moments that spin–orbit coupling brings. The real moments on neptunium, and their order, may be quite different, or they may vanish.", "r²SCAN puts the filled 5f levels of neptunium too high and the empty ones too low, so the real gap may be much wider than r²SCAN's.", "r²SCAN can choose the wrong magnetic order, or give one to a crystal that really has none."], "caution": "The crystal's structure or ground state is in some doubt; see the notes after the results.", "values": {"band_gap_eV": 2.0, "gap_type": "indirect, but nearly direct", "valence_top_at": "zone-boundary point k = (0.5, 0.5, 0)", "conduction_bottom_at": "near k = (0.35, 0, 0)", "least_direct_gap_eV": 2.02, "least_direct_gap_at": "zone-boundary point k = (0.5, 0.5, 0)", "band_gap_with_spin_orbit_eV": null}, "structure": {"cell": {"a": 3.998, "b": 14.558, "c": 10.321}, "sites": [["Rb", "4c", 0, 0.2587, 0.25], ["Cu", "4c", 0, 0.5343, 0.25], ["Np", "4a", 0, 0, 0], ["S", "4c", 0, 0.9444, 0.25], ["S", "8f", 0, 0.3819, 0.5621]], "relaxed_in": "r²SCAN", "starting_structure": "a measured one from the Crystallography Open Database"}, "ground_state": {"method": "r²SCAN", "program": "dft", "energy_above_hull_meV_per_atom": 0, "band_gap_eV": 0.92, "band_gap_with_spin_orbit_eV": 0.83, "magnetic_order": "ferromagnetic", "kind_of_order_is_decided_in_this_method": false}, "notes_on_the_results": {"notes": ["Both edges belong to the majority spin.", "HSE06 with spin–orbit coupling isn't set up here for magnets. The change that the coupling makes in r²SCAN would leave a gap of 1.91 eV, but what it does to this partly filled shell there needn't hold in HSE06.", "The remaining notes are on the crystal's structure and ground state.", "The magnetic order is undecided, since the states that were compared may fill their orbitals differently.", "An earlier run with moments ended about 32 meV per atom below the ground state that is given, in a state of the electrons that the final runs didn't find again. So the crystal's energy is probably too high by about that, and the differences between its magnetic orders are in doubt."]}, "run_times": {"this_property": ["HSE06 single point with band energies, with its SCF unconverged, 2 runs (12 atoms, 24 k-points, bands at 6 k-points, spin-polarised): 56 to 99 s each on 16 vCPUs (AMD EPYC).", "PBEsol+U single point, 2 runs (12 atoms, 10 k-points, spin-polarised): 12 to 31 s each on 4 vCPUs (AMD EPYC).", "PBEsol+U search for the lowest filling of the orbitals (12 atoms, 10 k-points, spin-polarised, light settings): 56 s on 4 vCPUs (AMD EPYC).", "HSE06 single point with band energies (12 atoms, 24 k-points, bands at 6 k-points, spin-polarised): 4.9 min on 16 vCPUs (AMD EPYC).", "Together these used 2.1 vCPU-hours."]}}